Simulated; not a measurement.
{"material": "amorphous Zr₆₂Si₃₈", "nominal_atomic_percent": {"Si": 38.0, "Zr": 62.0}, "how_its_cells_were_made": "The learned potential PET-MAD-S 1.6 cooled 6 melts of about 100 atoms (starting temperature 2500 to 2800 K) at 28 to 31 K/ps, with its pressure corrected to DFT's, to 45% of their starting temperature, and then to 300 K in a few ps. VASP, in r²SCAN at one k-point, without spin, then relaxed each glass's atoms and volume at 0 K. So fast a quench leaves more disorder than a real glass has, and the composition may really crystallise or unmix.", "cell": "Number 5 of 6. One cell's values scatter about the glass's.", "atoms_in_the_cell": {"Si": 38, "Zr": 62}, "structure": {"method": "A learned potential's quench, relaxed in r²SCAN by VASP.", "cubic_cell_side_angstrom": 12.527, "positions_angstrom": {"Si": [[10.1, 4.27, 6.41], [9.61, 2.09, 5.29], [11.79, 11.83, 7.45], [8.32, 8.99, 1.35], [8.1, 6.44, 2.07], [1.46, 4.87, 5.46], [5.21, 3.32, 3.26], [12.09, 7.78, 7.67], [1.11, 1.02, 3.82], [8.8, 11.66, 4.42], [7.5, 9.03, 10.08], [3.49, 11.19, 5.48], [8.26, 4.56, 11.59], [4.48, 10.42, 3.34], [6.58, 7.82, 5.24], [2.03, 9.05, 8.79], [2.4, 0.98, 1.8], [7.3, 6.81, 9.1], [1.75, 10.69, 0.96], [4.84, 7.75, 12.38], [1.46, 8.06, 4.2], [11.71, 8.39, 11.69], [2.69, 5.3, 1.58], [5.33, 3.52, 8.35], [1.31, 3.0, 7.09], [3.9, 11.36, 10.43], [6.31, 1.28, 2.08], [5.02, 0.51, 6.52], [3.0, 3.2, 10.87], [9.21, 10.32, 8.97], [11.52, 4.74, 10.4], [11.05, 3.59, 1.75], [8.82, 1.74, 9.09], [5.03, 0.63, 11.35], [10.07, 0.11, 0.2], [10.46, 6.95, 2.7], [0.95, 6.8, 0.28], [11.78, 9.66, 4.29]], "Zr": [[7.01, 1.58, 4.64], [0.76, 4.01, 0.01], [11.92, 9.8, 9.41], [6.9, 11.9, 9.41], [4.28, 11.73, 1.03], [0.77, 6.8, 10.02], [2.96, 8.21, 1.89], [3.98, 8.62, 5.29], [5.99, 8.29, 2.56], [4.21, 3.19, 5.93], [1.65, 10.94, 3.5], [6.74, 2.52, 10.51], [12.17, 11.16, 12.06], [10.53, 5.98, 0.17], [10.0, 7.54, 9.51], [5.56, 6.01, 7.15], [8.86, 8.63, 4.05], [11.62, 6.97, 5.19], [9.39, 10.07, 11.72], [12.05, 3.1, 4.6], [6.73, 5.29, 4.3], [7.48, 0.35, 12.37], [3.83, 1.3, 8.92], [12.23, 5.08, 7.73], [0.61, 2.56, 9.74], [7.54, 7.14, 11.97], [4.31, 2.67, 0.65], [10.56, 12.51, 9.98], [10.37, 10.95, 2.23], [1.01, 9.94, 6.39], [7.12, 9.07, 7.51], [5.34, 5.56, 1.49], [7.07, 11.24, 2.39], [7.58, 3.62, 1.41], [11.41, 12.4, 4.87], [4.56, 7.72, 9.52], [8.72, 6.57, 6.63], [6.01, 10.13, 11.94], [11.19, 1.96, 7.55], [9.54, 4.7, 3.79], [1.85, 0.57, 6.33], [6.36, 10.78, 5.35], [5.66, 5.03, 10.59], [2.11, 0.56, 11.73], [4.19, 0.68, 3.76], [2.92, 4.69, 8.59], [12.29, 8.66, 1.81], [2.39, 9.21, 11.44], [7.64, 3.09, 7.03], [10.26, 9.61, 6.56], [9.38, 1.41, 2.59], [1.43, 11.83, 9.11], [0.32, 5.64, 2.77], [3.68, 5.94, 4.17], [3.12, 5.85, 11.56], [9.11, 4.56, 9.07], [2.24, 7.02, 6.95], [2.41, 3.29, 3.31], [4.21, 10.49, 7.91], [8.88, 12.41, 7.06], [10.26, 2.65, 11.69], [12.23, 1.11, 1.5]]}}, "density": {"method": "The volume that VASP's r²SCAN gave after the learned potential's quench.", "known_error": "Against 31 measured amorphous metals it was 3% high on average, and its root-mean-square error in a change was 9%.", "g_per_cm3": 5.68}, "resistivity": {"method": "Calculated by the Kubo–Greenwood formula, in r²SCAN without spin, by our plane-wave PAW DFT code, at 500 eV on a shifted 3×3×3 mesh. The formula's delta function is broadened to a half-width of 0.1 eV at 1/e of its height. The conductivity is averaged over the axes. The structure is VASP's relaxed one, with no thermal motion, so the temperature enters only by the Fermi function. Spin–orbit coupling, localisation beyond the cell, and a real sample's impurities, voids and surfaces are left out.", "known_error": "It narrowly missed our bar on 93 measured amorphous metals with under 40% of Mn, Fe and Co. It was about 10% low on average, and the root-mean-square error of the logarithm was 26% (32% among films), against 53% for one constant. By a split made afterwards, the 71 that are based on transition metals give 21% against 28%, with 83% of clearly different pairs in the right order, where our bar is 85%. All ten that measure over 300 µΩ cm came out at 0.4 to 0.7 of that. Only one of the 93 held nitrogen, and none was a boride or phosphide of an early transition metal.", "at_300_k_microohm_cm": 210.0, "at_other_broadenings_microohm_cm": {"0.05 eV": 232.0, "0.2 eV": 203.0, "0.4 eV": 204.0}, "notes_on_the_results": {"cautions": ["The ten checked alloys that were calculated at over 200 µΩ cm came out at 0.5 to 1.4 of their measured values, and mostly too low."]}}, "density_of_states": {"method": "Our sums over the same levels, in r²SCAN without spin, by our plane-wave PAW DFT code, each broadened by exp(−x²/s²) with s = 0.15 eV, and counting both spins.", "known_error": "It wasn't checked against measurements. A measured Sommerfeld coefficient is larger than the bare one, by the electrons' coupling to vibrations and spins.", "at_the_fermi_level_per_ev_and_atom": 0.65}, "run_times": ["r²SCAN ground state and Kubo–Greenwood sums in our DFT code (100 atoms): 187 s on 16 vCPUs (AMD EPYC)."]}